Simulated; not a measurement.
{"guest": "Ni", "face": "C54-TiSi₂(131)", "about": "Ni in place of Ti, from the face inwards. That bears on whether it gathers at the face of a growing film of TiSi2, or is buried in it. The face was cut from the crystal with a = 4.81, b = 8.27, c = 8.54 Å, with Si and Ti outermost.", "method": "Plane-wave PAW DFT in VASP 6.6.1, with its usual datasets at 450 eV. rev-vdW-DF2 made the structures, from the proposals of the learned potential PET-MAD. RPBE, BEEF-vdW and r²SCAN+rVV10 are single points on those, with all lengths scaled to each one's own lattice. The face is an ideal one, in a small cell with no other defect, and energies are electronic unless they say otherwise. The slab is Ti20Si40, 9.8 Å thick with its lowest 18 atoms held, in a cell of 0.74 nm² by 23.3 Å. Its k-mesh is 3×2 shifted for structures and 4×4 shifted for energies, which are extrapolated from a Gaussian smearing of 0.2 eV, and have a dipole correction. The slab's runs have no spin, and each state was tested for a magnet from one start in rev-vdW-DF2. Against rev-vdW-DF2's, lengths are +0.7% in RPBE, -0.1% in BEEF-vdW, -0.4% in r²SCAN+rVV10. The guest is counted from ferromagnetic solid Ni, and the atom that it replaces from solid Ti, which needn't be in equilibrium with this compound.", "search": "One Ti atom was replaced in each of 4 of its planes. At each site, PET-MAD relaxed 32 starts up to 1.5 Å off the site, and DFT the lowest one or two that stayed within 2.4 Å of it and left the other atoms on theirs. Any structure in which whole planes of the film had slid was set aside, even if lower, since these values are for the unfaulted film. The guest may be lower between the atoms, on top of the face, or where a neighbour has filled the site, none of which is sought here, and nor is any barrier.", "known_errors": ["Our check against measurements, mostly quoted ones, had only lone atoms in pure metals, with no halogen and only two on a lattice site. It added the interstitials' zero-point energies. For the deepest H's energy against the enthalpy of solution in the bulk, in 14 cases (H), rev-vdW-DF2 was off by a mean 0.11 eV (24% of their mean size), and by 21% in the changes between them, which met our mark. The first figure is 42% in RPBE, 52% in BEEF-vdW and 23% in r²SCAN+rVV10. For the face's state against the deepest, beside the enthalpy of segregation, in 15 cases (C, S, Si and H), rev-vdW-DF2 was off by a mean 0.29 eV (23% of their mean size), and by 56% in the changes between them, which missed our mark. The first figure is 25% in RPBE, 25% in BEEF-vdW and 30% in r²SCAN+rVV10. Those on a lattice site were off by 0.70 eV (50%) and 0.75 eV (79%), against measurements that we had marked beforehand as weak.", "In random samples, the differences between a case's states and tops moved by a mean 0.01 eV (1% of their mean size) and at most 0.10 eV, in 174 cases, with two more k-points each way in rev-vdW-DF2. Lone atoms' formation energies then moved by a mean 0.01 eV (1% of their mean size) and at most 0.14 eV, in 171 cases. The Bader charges' grid wasn't tested.", "Our DFT code, a second code with its own datasets, differed on the energies between states and tops by a mean 0.02 eV (1% of their mean size) and at most 0.14 eV, in 122 cases, and in r²SCAN+rVV10 by a mean 0.02 eV (1% of their mean size) and at most 0.15 eV, in 122 cases. It didn't repeat the formation energies.", "On lattice sites, a larger slab moved those differences in rev-vdW-DF2 by a mean 0.11 eV (13% of their mean size) and at most 0.53 eV, in 18 cases, and the formation energies by a mean 0.09 eV (5% of their mean size) and at most 0.59 eV, in 20 cases.", "Between the atoms, a larger slab moved those differences in rev-vdW-DF2 by a mean 0.08 eV (4% of their mean size) and at most 0.37 eV, in 9 cases, and the formation energies by a mean 0.05 eV (4% of their mean size) and at most 0.20 eV, in 9 cases.", "With three times the starts, on the same potential, 1 of 119 states and 1 of 15 tops were new or over 0.05 eV lower."], "sites": [{"site_under_the_outermost_atoms_Å": 0.0, "the_guest_lies": "in the site", "formation_energy_eV": {"rev-vdW-DF2": -0.02, "RPBE": -0.03, "BEEF-vdW": -0.03, "r²SCAN+rVV10": 0.12, "range": "0.15 eV, of values near zero", "signs": "too near zero to tell"}, "energy_over_that_at_4.6_Å_eV": {"rev-vdW-DF2": -1.78, "RPBE": -1.65, "BEEF-vdW": -1.71, "r²SCAN+rVV10": -1.82, "range": "0.17 eV, 10% of their mean size", "signs": "agree"}, "in_rev-vdW-DF2": {"move_off_the_site_Å": 0.5, "height_over_the_clean_face's_outermost_atoms_Å": -0.55, "nearest_neighbours_Å": {"Si": [2.38, 2.39, 2.4, 2.41, 2.44, 2.73], "Ti": [2.72]}, "bader_charge_e": -0.43, "largest_move_of_a_film_atom_Å": 0.26, "it_and_its_neighbours_Å": "Ni 0.00 0.00 -0.55; Si 1.49 -1.86 -0.55; Si 1.49 0.65 -2.30; Si -1.40 0.69 -2.38; Si -1.42 -1.95 -0.59; Si 0.64 2.36 -0.61; Ti 0.04 -1.39 -2.89; Si -2.67 0.10 0.02"}}, {"site_under_the_outermost_atoms_Å": 0.6, "the_guest_lies": "in the site", "formation_energy_eV": {"rev-vdW-DF2": 0.88, "RPBE": 0.82, "BEEF-vdW": 0.82, "r²SCAN+rVV10": 1.03, "range": "0.21 eV, 24% of their mean size", "signs": "agree"}, "energy_over_that_at_4.6_Å_eV": {"rev-vdW-DF2": -0.89, "RPBE": -0.8, "BEEF-vdW": -0.87, "r²SCAN+rVV10": -0.92, "range": "0.12 eV, 14% of their mean size", "signs": "agree"}, "in_rev-vdW-DF2": {"move_off_the_site_Å": 0.34, "height_over_the_clean_face's_outermost_atoms_Å": -0.94, "nearest_neighbours_Å": {"Si": [2.38, 2.47, 2.47, 2.5, 2.53, 2.58, 2.63, 2.79]}, "bader_charge_e": -0.34, "largest_move_of_a_film_atom_Å": 0.23, "it_and_its_neighbours_Å": "Ni 0.00 0.00 -0.94; Si 0.59 -1.80 -2.37; Si 1.38 0.58 -2.90; Si -0.71 -2.22 -0.11; Si 1.22 1.97 0.02; Si -1.44 0.58 -2.94; Si -1.33 1.97 0.06; Si 2.61 -0.07 -0.61; Si -2.77 -0.08 -0.57"}}, {"site_under_the_outermost_atoms_Å": 2.8, "the_guest_lies": "in the site", "formation_energy_eV": {"rev-vdW-DF2": 1.91, "RPBE": 1.79, "BEEF-vdW": 1.88, "r²SCAN+rVV10": 2.14, "range": "0.35 eV, 18% of their mean size", "signs": "agree"}, "energy_over_that_at_4.6_Å_eV": {"rev-vdW-DF2": 0.15, "RPBE": 0.17, "BEEF-vdW": 0.2, "r²SCAN+rVV10": 0.19, "range": "0.05 eV, 28% of their mean size", "signs": "agree"}, "in_rev-vdW-DF2": {"move_off_the_site_Å": 0.29, "height_over_the_clean_face's_outermost_atoms_Å": -3.1, "nearest_neighbours_Å": {"Si": [2.42, 2.48, 2.5, 2.54, 2.61, 2.62, 2.77, 2.83]}, "bader_charge_e": -0.26, "largest_move_of_a_film_atom_Å": 0.31, "it_and_its_neighbours_Å": "Ni 0.00 0.00 -3.10; Si 0.61 -1.78 -4.63; Si -1.42 1.90 -2.38; Si 1.36 1.91 -2.24; Si 1.36 0.60 -5.17; Si -0.67 -2.36 -2.21; Si -1.44 0.58 -5.21; Si 2.76 -0.10 -2.88; Si -2.82 -0.13 -2.83"}}, {"site_under_the_outermost_atoms_Å": 4.6, "the_guest_lies": "in the site", "formation_energy_eV": {"rev-vdW-DF2": 1.76, "RPBE": 1.62, "BEEF-vdW": 1.69, "r²SCAN+rVV10": 1.95, "range": "0.33 eV, 19% of their mean size", "signs": "agree"}, "in_rev-vdW-DF2": {"move_off_the_site_Å": 0.04, "height_over_the_clean_face's_outermost_atoms_Å": -4.63, "nearest_neighbours_Å": {"Si": [2.48, 2.49, 2.49, 2.51, 2.75, 2.79, 2.82, 2.84, 2.85]}, "bader_charge_e": -0.21, "largest_move_of_a_film_atom_Å": 0.2, "it_and_its_neighbours_Å": "Ni 0.00 0.00 -4.63; Si -1.35 -2.00 -5.20; Si 1.41 -2.00 -5.09; Si -0.58 1.67 -2.88; Si 0.69 2.34 -5.22; Si -2.75 0.04 -4.60; Si -1.38 -0.70 -2.31; Si 1.45 0.64 -6.97; Si 2.84 0.04 -4.58; Si -1.42 0.67 -7.02"}}], "run_times": ["rev-vdW-DF2 single points on a crystal at several volumes in VASP, 3 runs (1 to 6 atoms): 356 to 784 s each on 16 vCPUs (AMD EPYC).", "RPBE single points on a crystal at several volumes in VASP, 3 runs (1 to 6 atoms): 41 to 281 s each on 16 vCPUs (AMD EPYC).", "BEEF-vdW single points on a crystal at several volumes in VASP, 3 runs (1 to 6 atoms): 380 to 917 s each on 16 vCPUs (AMD EPYC).", "r²SCAN+rVV10 single points on a crystal at several volumes in VASP, 3 runs (1 to 6 atoms): 106 to 1,004 s each on 16 vCPUs (AMD EPYC).", "a search with the learned potential PET-MAD, 5 runs (60 atoms): 46 to 58 s each on 16 vCPUs (AMD EPYC, Intel Xeon).", "rev-vdW-DF2 relaxation of a slab in VASP, with the learned potential PET-MAD choosing the steps, 8 runs (60 atoms): 890 to 1,930 s each on 16 vCPUs (AMD EPYC, Intel Xeon).", "rev-vdW-DF2 single point on a slab in VASP, with Bader's charges by critic2, 5 runs (60 atoms): 597 to 2,959 s each on 16 vCPUs (AMD EPYC, Intel Xeon).", "RPBE, BEEF-vdW and r²SCAN+rVV10 single points on a slab in VASP, 5 runs (60 atoms): 2,307 to 4,567 s each on 16 vCPUs (AMD EPYC, Intel Xeon).", "rev-vdW-DF2 test for spin in VASP, 5 runs (60 atoms): 1,598 to 3,309 s each on 16 vCPUs (AMD EPYC, Intel Xeon)."]}